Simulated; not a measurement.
{"property": "capture of carriers at a defect's level", "host": "silicon", "formula": "Si", "space_group": "Fd-3m", "defect": "Ge on a site of Si next to N on a site of Si", "symbol": "Ge_Si–N_Si", "level": "(0/-1)", "series": ["Capture at the levels of Ge_Si–N_Si in silicon", "Capture at the (0/-1) level of Ge_Si in silicon, alone and with a neighbouring defect", "Capture at the (0/-1) level of N_Si in silicon, alone and with a neighbouring defect"], "method": "Every value is calculated by DFT, and not measured, in our plane-wave PAW DFT code. Each is under its method's name: the screened hybrid HSE06; DD-r²SCAN, which is r²SCAN with a share of 1/ε∞ = 0.089 of unscreened exact exchange; the middle-range hybrid HISS; or plain r²SCAN, whose gap is too narrow. The cell has 216 sites, on r²SCAN's lattice, with a shifted 2×2×2 k-mesh and smooth cutoffs centred on 480 eV (HSE06 and HISS) and 510 eV (DD-r²SCAN and r²SCAN). Each charge's start came from a search of many sites, shapes and spins in r²SCAN and HSE06, on an earlier build. HSE06 relaxed those starts. To find two states that a downhill path joins, one charge's structure is then given the other charge and relaxed. Each method relaxed both states at those spins, and followed each along the line through the minima, with closed shells kept unpolarised. Lower electronic states were searched for at both minima's structures, and not at the other points. The points take a looser SCF tolerance than the default, which moved a test's energy by under 0.2 meV. Where the carrier leaves its orbital on the defect, the difference of the two curves is extended as a straight line. Levels have Kumagai and Oba's correction (Phys. Rev. B 89, 195205), and count from that method's own band edges. Cross-sections follow Alkauskas, Yan and Van de Walle (Phys. Rev. B 90, 075202), on each method's anharmonic curves. All take HSE06's electron–phonon coupling with the bands within 26 meV of the edge, uncorrected for the cell's charge, and a point charge's Sommerfeld factor at HSE06's harmonic mean mass. That analysis is by our own code. There is no spin–orbit coupling, dispersion term, vibrational entropy or narrowing of the gap by vibrations.", "lab_check": {"result": "This kind missed most of the marks that were set before it was compared with measurements. Only its levels passed. The figures are HSE06's, mostly for Si, Ge and GaN, and no gate oxide or silicon nitride was checked.", "levels": "Passed in HSE06 and DD-r²SCAN, and missed in the other two. 55 of 57 were found, and missed by 0.13 eV on average (10% of the gap), and by up to 0.67. DD-r²SCAN's missed by 0.13, HISS's by 0.18 and r²SCAN's by 0.28. Differences within a host missed by 0.14 eV, which is 90% of their mean size, though those over 0.2 eV had the right sign in 93% of pairs. The only three in oxides (Ga₂O₃ and ZnO) were all about 0.4 eV too shallow (34 to 71% of their depth). HSE06's gaps of GaN and AlN are 8% too narrow, and the other hybrids' 5 to 16% too wide. Oxides' gaps may be further off.", "relaxation_energies": "Missed. 20 were too large by 0.17 eV on average (53% of the measured mean), as an offset and not a factor, and the other hybrids' were larger still. In GaN about 0.07 eV of that comes from how the measured ones are defined. Changes within a host were good to 28%, and those over 0.1 eV had the right sign in 96% of pairs. Ten phonon energies were 37% too low, largely as they leave out the ions beyond the cell.", "light": "Missed. All 16 energies were too low, by 0.45 eV on average (17%; DD-r²SCAN's missed by 12% and HISS's by 11%) and by up to 1.3 in ZnO, though changes over 0.2 eV within a host all had the right sign. Ten widths in GaN were within 11% on average, but their order was unreliable.", "cross_sections": "Missed badly. 30 of 44 got a value. The 16 that release under three times their relaxation energy were off by a median factor of 10, and by up to 10⁵. The other 14 were off by a median factor of about 6,000, and by up to 10¹⁰ or more, nearly all too low, as were all 7 at attractive centres.", "barriers": "Missed. The cross-sections' own had a value for only 11, which missed by 0.02 eV on average, or as much as their size. Of the 16 classical barriers on the curves, 8 were under 0.1 eV, and the rest were 0.12 to 2.3 eV. So a high barrier or a small cross-section here doesn't show that the real capture is slow."}, "known_error": "A random sample, of 69 levels of 25 defects, was repeated in HSE06 in a cell about twice as large, at one k-point. In gaps over 2 eV the levels moved by 0.3% of the gap on average, the relaxation energies by 1.5% of their mean and the barriers by 5% of theirs. In narrower gaps those were 1.3%, 7% and 27%, the last mostly in a few cases. Cross-sections typically moved under twofold, but at worst by over 10⁵ (in Ge). By the later, fuller set of those repeats, about one in nine distances between the minima, and one in seven Huang–Rhys factors, moved by 10% or more. Searching 26 crossings in all coordinates changed their barriers by about 20% of their mean, and lowered 5 by over 0.1 eV. In a small cell, VASP's HSE06 repeated 172 sums of the two relaxation energies to 0.3% of their mean in the wider gaps, and to 0.5% in the narrower. In one more it ended in another electronic state, and was 55% higher. A barrier that rests on an extended curve is rough. Searching 61 defects again, with three times the random moves, found a lower state at 7 of their 183 stable charges (4%).", "definitions": "Q is the mass-weighted distance along the straight line from the higher charge's minimum (x = 0) to the lower's (x = 1). A charge's relaxation energy is its energy at the other's structure above its own minimum. Its phonon energy is from the cell's curvature along Q about that minimum, and its Huang–Rhys factor counts the phonons in its relaxation. A barrier on the curves is the least classical energy at which the two states meet, with the carrier at its band's edge. Tunnelling or a crossing off the line can make a real activation energy far lower, and a repulsive centre's field adds to it. Marcus's is (released − λ)²/4λ, for the mean relaxation energy λ, where the two are within twofold. A capture is inverted if it releases more than the final charge's relaxation energy. Light's energies are vertical ones, between the level and that band's edge. They're given where they lie in the gap and both charges keep the carrier on the defect, and don't show that it glows. A width is at half height, for a Gaussian. It takes one vibration along the line for all those in the cell, and so is narrower than they would give wherever soft and stiff ones both take part. A cross-section is for direct capture by many phonons alone, into one final structure, and is the coefficient over √(3kT/m), with the density-of-states mass. It leaves out capture through excited or hydrogen-like states, other vibrations, Auger capture and light, so a real one can be far larger. The carrier is taken to be in its band, though many oxides trap holes by themselves. A host's atom between the sites, with an empty site beside it, has sometimes just swung aside by about 1 Å, with its bonds whole. A small v is a vacancy.", "band_gap_eV": {"HSE06": 1.14, "DD-r²SCAN": 1.15, "HISS": 1.42, "r²SCAN": 0.77}, "level_above_valence_band_eV": {"HSE06": 0.88, "DD-r²SCAN": 0.87, "HISS": 1.16, "r²SCAN": 0.63}, "distance_between_the_minima_u½Å": {"HSE06": 2.97, "DD-r²SCAN": 2.79, "HISS": 2.88, "r²SCAN": 2.67}, "longest_move_of_an_atom_Å": {"HSE06": 0.3, "DD-r²SCAN": 0.28, "HISS": 0.29, "r²SCAN": 0.26}, "states": [{"charge": 0, "net_spin_μB": 1, "structure_in_HSE06": "One Ge lies on a 4-fold site of Si, with 3 Si at 2.37 Å. One N lies 0.59 Å from a 4-fold site of Si, with 3 Si at 1.84 Å. Those two atoms are 3.09 Å apart.", "relaxation_energy_eV": {"HSE06": 0.32, "DD-r²SCAN": 0.3, "HISS": 0.34, "r²SCAN": 0.26}, "phonon_energy_meV": {"HSE06": 17, "DD-r²SCAN": 18, "HISS": 18, "r²SCAN": 17}, "Huang_Rhys_factor": {"HSE06": 19.0, "DD-r²SCAN": 17.0, "HISS": 19.0, "r²SCAN": 15.0}}, {"charge": -1, "net_spin_μB": 0, "structure_in_HSE06": "One Ge lies on a 4-fold site of Si, with 3 Si at 2.39 Å and 1 N at 3.02 Å. One N lies 0.82 Å from a 4-fold site of Si, with 3 Si at 1.82 Å. Those two atoms are 3.02 Å apart.", "relaxation_energy_eV": {"HSE06": 0.23, "DD-r²SCAN": 0.21, "HISS": 0.25, "r²SCAN": 0.17}, "phonon_energy_meV": {"HSE06": 16, "DD-r²SCAN": 17, "HISS": 17, "r²SCAN": 16}, "Huang_Rhys_factor": {"HSE06": 14.0, "DD-r²SCAN": 13.0, "HISS": 14.0, "r²SCAN": 11.0}}], "electron_capture": {"reaction": "Ge_Si–N_Si(0) + e⁻ → Ge_Si–N_Si(-1)", "centre": "neutral", "energy_released_eV": {"HSE06": 0.26, "DD-r²SCAN": 0.28, "HISS": 0.27, "r²SCAN": 0.14}, "barrier_on_the_curves_eV": {"HSE06": 0.0, "DD-r²SCAN": 0.01, "HISS": 0.0, "r²SCAN": 0.0}, "Marcus's_barrier_eV": {"HSE06": 0.0, "DD-r²SCAN": 0.0, "HISS": 0.0, "r²SCAN": 0.01}, "emitted_light_eV": {"DD-r²SCAN": 0.07}, "absorbed_light_that_frees_the_carrier_eV": {"HSE06": 0.58, "DD-r²SCAN": 0.58, "HISS": 0.6, "r²SCAN": 0.41}, "direct_multiphonon_cross_section_at_300_K_cm²": {"HSE06": 5.4e-14, "DD-r²SCAN": 4.8e-14, "HISS": 4.5e-14, "r²SCAN": 3.2e-14}, "its_range_among_the_hybrids_in_decades": 0.1, "in_HSE06": {"coupling_eV_per_u½Å": 0.023, "coupling_taken_at": "Ge_Si–N_Si(-1)", "Sommerfeld_factor_at_300_K": 1.0, "coefficient_at_300_K_cm³_per_s": 1.1e-06, "cross_section_cm²": {"150 K": 9.5e-14, "450 K": 3.8e-14}, "its_activation_energy_near_300_K_eV": -0.02}}, "hole_capture": {"reaction": "Ge_Si–N_Si(-1) + h⁺ → Ge_Si–N_Si(0)", "centre": "attractive", "energy_released_eV": {"HSE06": 0.88, "DD-r²SCAN": 0.87, "HISS": 1.16, "r²SCAN": 0.63}, "barrier_rests_on_an_extended_curve_in": "HSE06, DD-r²SCAN, HISS and r²SCAN", "barrier_on_the_curves_eV": {"HSE06": 0.25, "DD-r²SCAN": 0.29, "HISS": 0.47, "r²SCAN": 0.12}, "Marcus's_barrier_eV": {"HSE06": 0.33, "DD-r²SCAN": 0.38, "HISS": 0.64, "r²SCAN": 0.2}, "emitted_light_eV": {"HSE06": 0.56, "DD-r²SCAN": 0.57, "HISS": 0.82, "r²SCAN": 0.37}, "its_width_at_0_K_eV": {"HSE06": 0.18, "DD-r²SCAN": 0.18, "HISS": 0.19, "r²SCAN": 0.17}, "absorbed_light_that_frees_the_carrier_eV": {"HSE06": 1.11, "DD-r²SCAN": 1.08, "HISS": 1.4}, "doubts_on_the_cross_section": "An attractive centre often captures much faster through its hydrogen-like states.", "direct_multiphonon_cross_section_at_300_K_cm²": {"HSE06": 3.1e-17, "DD-r²SCAN": 1.1e-17, "HISS": 3.4e-20, "r²SCAN": 1.5e-15}, "its_range_among_the_hybrids_in_decades": 3.0, "in_HSE06": {"coupling_eV_per_u½Å": 0.0095, "coupling_taken_at": "Ge_Si–N_Si(0)", "Sommerfeld_factor_at_300_K": 6.9, "coefficient_at_300_K_cm³_per_s": 4.8e-10, "cross_section_cm²": {"150 K": 5.6e-19, "450 K": 2e-16}, "its_activation_energy_near_300_K_eV": 0.14}}, "agreement_between_methods": {"the_level_lies": {"in the gap's upper half": "HSE06, DD-r²SCAN, HISS and r²SCAN"}, "the_lower_barrier_on_the_curves_is": {"the electron's": "HSE06, DD-r²SCAN, HISS and r²SCAN"}, "the_electron's_capture_is": {"inverted": "HSE06, DD-r²SCAN and HISS", "not inverted": "r²SCAN"}, "the_hole's_capture_is": {"inverted": "HSE06, DD-r²SCAN, HISS and r²SCAN"}, "range_of_λ_among_the_hybrids_as_percent_of_its_mean": 14}, "atoms_in_HSE06": {"orbital_that_takes_the_carrier": "By Löwdin's projections at x = 0.5 and one k-point, which can make like atoms differ, it has 49% on Ge1 (mostly p) and 7% on N1 (mostly p), and 7% on the half of the atoms that is furthest from the defect.", "bonds_and_near_distances_that_change_most_Å_from_0_to_-1": ["Si2–N1 1.840 → 1.821", "Si3–N1 1.840 → 1.821", "Si1–N1 1.840 → 1.821", "Si6–Ge1 2.372 → 2.390", "Si5–Ge1 2.372 → 2.390", "Si4–Ge1 2.372 → 2.390"], "columns": "atom | place at x = 0, in Å from the defect's middle | move to x = 1, in Å | moments at x = 0 and 1, in μB", "nearest_atoms": ["Ge1 | -0.89 0.89 0.89 | 0.17 -0.17 -0.17 | 0.45 0.00", "N1 | 0.89 -0.89 -0.89 | 0.13 -0.13 -0.13 | 0.07 0.00", "Si1 | 1.77 0.46 -1.77 | 0.01 -0.02 -0.01 | 0.02 0.00", "Si2 | -0.46 -1.77 -1.77 | 0.02 -0.02 -0.02 | 0.02 0.00", "Si3 | 1.77 -1.77 0.46 | 0.02 -0.02 -0.02 | 0.02 0.00", "Si4 | 0.56 2.22 2.22 | -0.09 -0.03 -0.03 | 0.05 0.00", "Si5 | -2.22 -0.56 2.22 | 0.03 0.09 -0.03 | 0.05 0.00", "Si6 | -2.22 2.22 -0.56 | 0.03 -0.03 0.09 | 0.05 0.00"]}, "curves_in_HSE06": {"columns": "x | Q in u½Å | the cell's energy in eV above its own minimum, of Ge_Si–N_Si(0) | of Ge_Si–N_Si(-1). Brackets mark a point that the curve leaves out, as one charge's electrons are changing their state there or before it, and a dash one that wasn't obtained.", "points": ["-3.03 | -9.00 | 2.644 | –", "-2.28 | -6.78 | 1.439 | (1.751)", "-1.43 | -4.25 | 0.574 | (0.979)", "-0.66 | -1.96 | 0.131 | 0.529", "0.00 | 0.00 | 0.000 | 0.228", "0.25 | 0.74 | 0.020 | 0.136", "0.50 | 1.48 | 0.080 | 0.064", "0.75 | 2.23 | 0.182 | 0.017", "1.00 | 2.97 | 0.324 | 0.000", "1.73 | 5.13 | 0.955 | 0.164", "2.37 | 7.04 | (1.498) | 0.618", "3.03 | 9.00 | – | 1.402", "3.74 | 11.10 | – | 2.581"]}, "host_crystal": {"primitive_cell_Å": ["0.0000 2.7221 -2.7221", "-2.7221 -2.7221 0.0000", "0.0000 2.7221 2.7221"], "supercell_matrix": [[-3, -6, -3], [-3, 0, 3], [-3, 0, -3]], "nearest_image_Å": 16.3, "means_over_directions_in_HSE06": {"optical_permittivity": 11.22, "static_permittivity": 11.2}, "masses_of_one_band_and_valley_in_HSE06": {"electron": {"density_of_states": 0.32, "harmonic_mean": 0.26}, "hole": {"density_of_states": 0.57, "harmonic_mean": 0.22}}}, "run_times": ["HSE06 relaxation and search for lower electronic states in our DFT code, 3 runs (216 atoms): 44 to 71 s each on one H100.", "HSE06 in our DFT code: both charges' relaxations, the points of both curves, and the searches for lower electronic states (216 atoms): 479 s on one H100.", "HSE06 relaxation of the perfect supercell, and band edges in the primitive cell, in our DFT code (216 atoms): 28 s on one H200.", "HSE06 electron–phonon couplings with the band edges in our DFT code (216 atoms): 524 s on one H100.", "DD-r²SCAN in our DFT code: both charges' relaxations, the points of both curves, and the searches for lower electronic states (216 atoms): 681 s on one H100.", "DD-r²SCAN relaxation of the perfect supercell, and band edges in the primitive cell, in our DFT code (216 atoms): 21 s on one H200.", "HISS in our DFT code: both charges' relaxations, the points of both curves, and the searches for lower electronic states (216 atoms): 525 s on one H100.", "HISS relaxation of the perfect supercell, and band edges in the primitive cell, in our DFT code (216 atoms): 29 s on one H200.", "r²SCAN in our DFT code: both charges' relaxations, the points of both curves, and the searches for lower electronic states (216 atoms): 5,320 s on 32 vCPUs (Intel Xeon Platinum 8488C).", "r²SCAN relaxation of the perfect supercell, and band edges in the primitive cell, in our DFT code (216 atoms): 48 s on 32 vCPUs (AMD EPYC)."]}